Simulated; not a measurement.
{"formula": "NaAlH3", "space_group": "Imm2", "property": "orbital make-up of the electronic states", "method": {"name": "r²SCAN, with Löwdin's projections of the states", "program": "our DFT code", "known_error": "In our tests on 61 crystals, our DFT code and VASP agreed within 0.05 eV on a centre and 1 point on a share nine times in ten, but another choice of orbitals often changes a share by 10 to 60% of itself, and typically moves a centre by 0.1 eV, or by 0.3 for an early metal's d and 0.7 for a metal's p."}, "notes": ["Our DFT code projects the states on free atoms' orbitals, made orthogonal by Löwdin's method, and our own script averages over energy, so counts and shares are approximate.", "A shell's centre is the mean energy of the middle 80% of its filled states, over all its element's atoms, and its marks are the means around their 10% and 90% points. Its count includes its share of the bonds, so a formally empty shell has one too.", "Energies are from the valence-band top, and states are counted down to −12 eV, or −17 for Al 3p. A shell may have gaps between its marks, so its centre is a mean and needn't be a level. Weight in a distant band can pull a mark far out, and the centre too.", "The shares of the highest filled and the lowest empty state are means over any states that are degenerate with them. Those within 0.3 eV can differ, since a flatter band nearby can outweigh that state.", "The rest of the states lies in shells that aren't named, such as most elements' outer s, or in no orbital, as between the atoms. Most metals' empty p shells aren't projected on, so their neighbours' counts and shares take in part of that weight.", "The remaining notes are on the crystal's structure and ground state.", "The gap in r²SCAN is typically 20 to 30% too narrow, by our tests."], "values": {"filled_shells": {"Al 3p": {"electrons_per_atom": 2.1, "centre_eV": -2.17, "lower_mark_eV": -4.3, "upper_mark_eV": -0.4}, "H 1s": {"electrons_per_atom": 1.3, "centre_eV": -3.31, "lower_mark_eV": -6.1, "upper_mark_eV": -1.7}}, "shares_within_0.3_eV_of_the_valence_band_top_percent": {"Al 3p": 70, "H 1s": 22, "the rest": 7}, "shares_within_0.3_eV_of_the_conduction_band_bottom_percent": {"Al 3p": 49, "H 1s": 18, "the rest": 33}, "shares_of_the_highest_filled_state_percent": {"Al 3p": 70, "H 1s": 24, "the rest": 7}, "shares_of_the_lowest_empty_state_percent": {"Al 3p": 52, "H 1s": 16, "the rest": 32}}, "structure": {"cell": {"a": 6.821, "b": 9.275, "c": 4.544}, "sites": [["Na", "4d", 0, 0.1847, 0], ["Al", "4c", 0.308, 0, 0.4277], ["H", "4c", 0.2077, 0, 0.1006], ["H", "8e", 0.2145, 0.1468, 0.5754]], "relaxed_in": "r²SCAN", "starting_structure": "a calculated one from the Alexandria database"}, "ground_state": {"method": "r²SCAN", "program": "our DFT code", "energy_above_hull_meV_per_atom": 55, "magnetic_order": "none"}, "run_times": {"this_property": ["Our DFT code, r²SCAN single point with density of states (10 atoms, 7×7×7 k-mesh, 15×15×15 k-mesh for the density of states): 32 s on 16 vCPUs (Intel Xeon)."]}}